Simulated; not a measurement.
{"formula": "Bi4Ge3O12", "space_group": "I-43d", "property": "point defect", "of": {"defect": "interstitial Ge"}, "method": {"name": "DD-RSH-CAM supercell at one k-point, with the atoms held where r²SCAN left them after a search in PBEsol, and corrected for its size", "program": "VASP 6.6.1, with our DFT code for the band gap and the permittivities, and pydefect 0.10.1 for the correction", "known_error": "This sort of defect wasn't checked systematically, but donors' levels deeper than 0.1 eV were 0.4 eV from measured ones on average, and anion vacancies' 0.2 eV."}, "notes": ["Charges from +4 to −4 were calculated, in a supercell of 76 atoms whose images lie 10.5 Å apart. There, at one k-point, VASP relaxed 30 defect structures with PBEsol, and then, with r²SCAN, the best at each charge that the defect held. A relaxation stops, often at its first step in the second functional, once it is predicted to gain under 4 meV more in the first or 8 meV in the second, and that gain is counted. One that runs out of steps may have up to 50 meV left. The size correction (after Kumagai and Oba) uses a static permittivity of 15.5.", "Each charge's spin was chosen in PBEsol, at a k-point that splits degenerate levels, so a higher one may be the true one. Only a few of its possible places were calculated, so a lower one may have been missed. Only the nearest neighbours are listed, so longer bonds may be left out.", "In our tests on nine oxides of Zn, Cd or main-group metals, DD-RSH-CAM's gap was always wider than the measured one, by 0.7 eV on average. So this gap may be too wide, and levels may lie nearer one edge or both than is given.", "The remaining notes are on the crystal's structure and ground state.", "With spin–orbit coupling a gap in r²SCAN is usually too narrow, so it needn't be nearer the real one than the gap without."], "caution": "Some of these results are doubtful; see the notes after them.", "values": {"host_band_gap_eV": 6.09, "stable_charges": [4, 2, 0, -2, -3, -4], "transition_levels": [{"charges": "+4/+2", "above_valence_band_eV": 3.14, "below_conduction_band_eV": 2.95}, {"charges": "+2/0", "above_valence_band_eV": 3.58, "below_conduction_band_eV": 2.51}, {"charges": "0/-2", "above_valence_band_eV": 4.76, "below_conduction_band_eV": 1.33}, {"charges": "-2/-3", "above_valence_band_eV": 4.94, "below_conduction_band_eV": 1.14}, {"charges": "-3/-4", "above_valence_band_eV": 5.53, "below_conduction_band_eV": 0.56}]}, "structure": {"cell": {"a": 10.543}, "sites": [["Bi", "16c", 0.0865, 0.0865, 0.0865], ["Ge", "12a", 0.375, 0, 0.25], ["O", "48e", 0.0383, 0.1238, 0.6804]], "relaxed_in": "r²SCAN", "starting_structure": "a measured one from the Crystallography Open Database"}, "ground_state": {"method": "r²SCAN", "program": "our DFT code", "energy_above_hull_meV_per_atom": 0, "magnetic_order": "none"}, "notes_on_the_results": {"notes": ["VASP then ran DD-RSH-CAM on nine of the defect's structures and on the perfect cell, with the atoms held. Those are the states that were stable in r²SCAN or might become so, and the hybrid hasn't tested any other charge. The valence-band top is the perfect cell's highest level, moved by r²SCAN's step from its k-point to the true top, and the gap of 6.1 eV is DD-RSH-CAM's by our DFT code. These values leave out spin–orbit coupling, which narrows the ground state's gap by 0.47 eV. DD-RSH-CAM's share of exact exchange falls from 100% at short range to 24% at long range, which is the inverse of the crystal's electronic permittivity, and is half way between at 0.4 Å.", "As the Fermi level rises through the gap, the defect's charge goes from +4 to +2, then 0, then −2, then −3, then −4. (+4/+2) lies 3.14 eV above the valence-band top and 2.95 eV below the conduction-band bottom. It takes more than one electron at once (negative U), and there the charge +3 lies 0.94 eV higher. (+2/0) lies 3.58 eV above the valence-band top and 2.51 eV below the conduction-band bottom. It takes more than one electron at once (negative U), and there the charge +1 lies 0.24 eV higher. (0/−2) lies 4.76 eV above the valence-band top and 1.33 eV below the conduction-band bottom. It takes more than one electron at once (negative U), and there the charge −1 lies 0.12 eV higher. (−2/−3) lies 4.94 eV above the valence-band top and 1.14 eV below the conduction-band bottom. (−3/−4) lies 5.53 eV above the valence-band top and 0.56 eV below the conduction-band bottom.", "Counting from the valence-band top, the study from r²SCAN's energies, in HSE06's gap of 5.0 eV, has (+4/+2) at 1.93 eV; (+2/0) at 2.80 eV; (0/−2) at 3.65 eV; (−2/−3) at 4.02 eV; (−3/−4) at 4.27 eV. That puts (+4/+2) 3.02 eV, (+2/0) 2.16 eV, (0/−2) 1.30 eV, (−2/−3) 0.93 eV and (−3/−4) 0.69 eV below HSE06's conduction-band bottom.", "At a charge of +2, it has 2 O at 1.91 to 1.97 Å. At a charge of 0, it has 2 O at 1.85 Å, and one O atom has moved 1.5 Å off its site. At a charge of +4, it has 4 O at 1.79 Å, and 4 O atoms have moved 0.8 Å towards it. At a charge of −2, it has 1 O at 2.03 Å and 1 Ge at 2.44 Å, and one O atom has moved 1.5 Å away from it. At a charge of −3, with one unpaired electron and 42% of the atoms' spin on one Ge, it has 1 Ge at 2.40 Å, 3 Bi at 2.79 to 2.94 Å and 1 O at 2.84 Å, and 2 O atoms have moved 1.1 to 1.4 Å away from it.", "At a charge of −2, DD-RSH-CAM leaves a force of 1.6 eV/Å, net of any in the perfect cell, on an atom, so that state might gain up to some tenths of an eV by relaxing.", "The remaining notes are on the crystal's structure and ground state.", "The ground state's band edges weren't searched for again with spin–orbit coupling, so its gap with that may be too wide.", "Without spin–orbit coupling, a wide gap in r²SCAN of an oxide of Bi is typically within about 10% of the measured edge of absorption."]}, "run_times": {"this_property": ["Our DFT code, r²SCAN DFPT permittivity and Born charges with their ground state (38 atoms, 3×3×3 k-mesh): 87 s on 16 vCPUs (AMD EPYC).", "Our DFT code, RPA@r²SCAN dielectric matrix at one q-point with its ground state (38 atoms, 1 k-point, 2,444 empty bands, 100 eV screening cutoff): 54 s on 16 vCPUs (AMD EPYC).", "Our DFT code, DD-RSH-CAM single point (38 atoms, 2×2×2 k-mesh): 47 s on 16 vCPUs (AMD EPYC).", "Our DFT code, DD-RSH-CAM's screened stand-in single point with band energies (38 atoms, 2×2×2 k-mesh, bands at 2 k-points): 94 s on 16 vCPUs (AMD EPYC).", "Our DFT code, HSE06 single point with band energies (38 atoms, 2×2×2 k-mesh, bands at 2 k-points): 2.6 min on 16 vCPUs (Intel Xeon).", "Our DFT code, r²SCAN single point with band energies (38 atoms, 32 k-points, bands at 4 k-points): 48 s on 4 vCPUs (Intel Xeon).", "Our DFT code, r²SCAN DFPT Γ-point phonons, permittivity and Born charges with their ground state (38 atoms, 3×3×3 k-mesh): 12 min on 16 vCPUs (Intel Xeon).", "pydefect, finite-size charge corrections, 41 runs: 2 to 4 s each on 4 vCPUs (Intel Xeon), summing to 97 s.", "Its runs, timed or not, include those on the perfect crystal, and the semilocal search for the defect's structures."]}}